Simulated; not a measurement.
{"formula": "Li2CaSiO4", "space_group": "I-42m", "property": "quasiparticle band gap", "method": {"name": "G₀W₀ from r²SCAN, without phonons or spin–orbit coupling", "program": "dft", "known_error": "In our tests on 11 crystals to which it gave over 7 eV, G₀W₀ from r²SCAN missed the measured band gap by 0.45 eV on average and by up to 0.9, and was too wide in all five oxides and too narrow in three of four fluorides."}, "notes": ["Excitons absorb light below this gap: by some tens of meV in a covalent semiconductor, by up to several tenths of an eV in an oxide, and by 1 to 4 eV where molecular ions or separate groups, such as NO₂⁻ or VO₄³⁻, hold them.", "The DFT code gives the quasiparticle levels, and our own scripts extrapolate them in plane waves and k-points and interpolate them onto a denser mesh of k-points.", "Coordinates of k are in the reciprocal axes of the conventional cell."], "caution": "Some of these results are doubtful; see the notes after them.", "values": {"band_gap_eV": 8.62, "gap_type": "indirect", "valence_top_at": "zone-boundary point k = (0, 0, 1)", "conduction_bottom_at": "Γ", "least_direct_gap_eV": 9.1, "least_direct_gap_at": "Γ", "numerical_error_eV": 0.07, "quasiparticle_weight_at_valence_top": 0.8, "quasiparticle_weight_at_conduction_bottom": 0.86, "gap_between_the_same_states_in_r²SCAN_eV": 6.22, "gap_between_the_same_states_with_bare_exchange_eV": 15.9}, "structure": {"cell": {"a": 5.029, "c": 6.459}, "sites": [["Li", "4d", 0, 0.5, 0.25], ["Ca", "2a", 0, 0, 0], ["Si", "2b", 0, 0, 0.5], ["O", "8i", 0.1905, 0.1905, 0.3571]], "relaxed_in": "r²SCAN", "starting_structure": "a measured one from the Crystallography Open Database"}, "ground_state": {"method": "r²SCAN", "program": "dft", "energy_above_hull_meV_per_atom": 0, "band_gap_eV": 6.22, "magnetic_order": "none"}, "notes_on_the_results": {"notes": ["Those differ slightly, which adds to the error of any difference between the runs, and can by itself fail a check.", "On 64 k-points, with the screening and the empty bands cut off at 100 eV, G₀W₀'s gap is an unconverged 8.04 eV. Extrapolating the mesh, from 27 and 64 points, changes that by −0.01 eV. Extrapolating the basis, by runs with harder PAW files and cutoffs of up to 400 eV on a coarser mesh, and by a remainder that is fitted to higher cutoffs in small cells, changes it by +0.59 eV. The numerical error is about ±0.07 eV, mostly from the basis.", "Leaving out phonons usually makes so wide a gap wider than the real one, but G₀W₀ itself can fall short here, and the two errors then partly cancel: against measured gaps with the phonons' narrowing removed, G₀W₀ from r²SCAN was 0.3 eV too narrow in MgO and 0.9 in LiF."]}, "run_times": {"this_property": ["G₀W₀@r²SCAN quasiparticle energies with their ground state, 3 runs (8 atoms, 207 bands, 100 eV screening cutoff): from 6 s (2×2×2 k-mesh) to 18 s (4×4×4 k-mesh) on 4 vCPUs (AMD EPYC), summing to 32 s.", "G₀W₀@r²SCAN quasiparticle energies with their ground state, 3 runs (8 atoms, 2×2×2 k-mesh): from 26 s (415 bands, 165 eV screening cutoff) to 5.9 min (1,506 bands, 400 eV screening cutoff) on 4 vCPUs (AMD EPYC), summing to 7.8 min.", "r²SCAN single point with band energies (8 atoms, 5×5×5 k-mesh, bands at 13 k-points): 9 s on 4 vCPUs (Intel Xeon).", "Together these used 34 vCPU-minutes."]}}